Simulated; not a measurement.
{"formula": "RbBiGeS4", "space_group": "P2_1/c", "property": "Bader charges", "method": {"name": "r²SCAN+rVV10, with Bader's analysis of the density", "program": "our DFT code", "known_error": "In our tests on over 100 crystals, our DFT code's and VASP's mean charges of an element differed by 0.01 e in the median, and by about 0.3 e at most, in perchlorates, where our DFT code's match a calculation with all the electrons."}, "notes": ["Sites are numbered by element in the order of the structure's list, and are given only where an element's atoms differ by 0.05 e or more.", "A Bader charge is not an oxidation state: in a salt it's usually smaller, and in an alloy it also counts how the atoms share the space.", "Our own script averages the atoms' charges, and gives any maximum of the density on a bond between two like atoms of a non-metal or metalloid to those atoms.", "The values leave out spin–orbit coupling.", "The remaining notes are on the crystal's structure and ground state.", "Without spin–orbit coupling, the gap in r²SCAN+rVV10 of a compound of Pb, Bi or Po can be far wider than the real one, as it is in PbTe and Bi₂Te₃.", "With spin–orbit coupling a gap in r²SCAN+rVV10 is usually too narrow, so it needn't be nearer the real one than the gap without."], "values": {"mean_charges_e": {"Rb": 0.84, "Bi": 1.42, "Ge": 1.41, "S": -0.92}, "charges_of_unlike_sites_e": {"S1": -0.95, "S2": -0.91, "S3": -0.92, "S4": -0.89}, "mean_basin_volumes_Å3": {"Rb": 28.4, "Bi": 22.0, "Ge": 12.3, "S": 31.4}}, "structure": {"cell": {"a": 6.57, "b": 6.784, "c": 17.804, "beta": 108.32}, "sites": [["Rb", "4e", 0.225, 0.2505, 0.466], ["Bi", "4e", 0.2626, 0.2052, 0.2205], ["Ge", "4e", 0.2936, 0.7306, 0.8413], ["S", "4e", 0.0859, 0.7527, 0.4167], ["S", "4e", 0.0858, 0.6734, 0.7174], ["S", "4e", 0.4735, 0.5124, 0.1355], ["S", "4e", 0.5025, 0.0037, 0.1445]], "relaxed_in": "r²SCAN+rVV10", "starting_structure": "a measured one from the Crystallography Open Database"}, "ground_state": {"method": "r²SCAN+rVV10", "program": "our DFT code", "energy_above_hull_meV_per_atom": 0, "magnetic_order": "none"}, "run_times": {"this_property": ["Our DFT code, r²SCAN+rVV10 single point with Bader charges (28 atoms, 60 k-points): 25 s on 16 vCPUs (AMD EPYC)."]}}